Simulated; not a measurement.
{"formula": "Tl6VBr8", "space_group": "Fm-3m", "property": "band gap", "method": {"name": "HSE06, without phonons or spin–orbit coupling, but for the values that name the coupling", "program": "dft", "known_error": "In our tests on 44 magnetic insulators of 3d metals, HSE06 missed the measured gap, mostly an edge of absorption, by 0.7 eV on average, and was usually too wide."}, "notes": ["Whether the gap is direct is judged in the zone of the magnetic cell, which is twice as large as the crystal's primitive cell and folds its bands.", "HSE06 can hold up moments and open a false gap in a compound that is really a metal, as many with one d electron or a mixed valence are.", "That is with the moments along c, and is only an estimate, since a magnet's band edges may be other states in the two methods.", "The remaining notes are on the crystal's structure and ground state.", "r²SCAN+U+rVV10 can choose the wrong magnetic order, or give one to a crystal that really has none."], "caution": "The crystal's structure or ground state is in some doubt; see the notes after the results.", "values": {"band_gap_eV": 2.34, "gap_type": "direct", "least_direct_gap_eV": 2.34, "band_gap_with_spin_orbit_eV": 2.13, "sizes_of_the_largest_moments_within_atomic_spheres_μB": {"V": 2.63}}, "structure": {"cell": {"a": 13.04}, "sites": [["Tl", "24d", 0, 0.25, 0.25], ["V", "4a", 0, 0, 0], ["Br", "8c", 0.25, 0.25, 0.25], ["Br", "24e", 0.2071, 0, 0]], "relaxed_in": "r²SCAN+U+rVV10 (U = 1 eV on V)", "starting_structure": "a calculated one, made by putting other elements into a structure from the Materials Project or the Crystallography Open Database and relaxing it with the learned potential PET-OMat"}, "ground_state": {"method": "r²SCAN+U+rVV10", "program": "dft", "energy_above_hull_meV_per_atom": 61, "band_gap_eV": 1.76, "band_gap_with_spin_orbit_eV": 1.56, "magnetic_order": "antiferromagnetic", "kind_of_order_is_decided_in_this_method": false}, "notes_on_the_results": {"notes": ["The gap with spin–orbit coupling is HSE06's, less the 0.21 eV that the coupling takes from the gap in r²SCAN+U+rVV10 on this structure.", "The remaining notes are on the crystal's structure and ground state.", "The magnetic order is undecided, since the lowest states are too close to rank with confidence. The spins lie 9.2 Å or more apart and hardly couple, so they would be paramagnetic at all but the lowest temperatures.", "The gap depends on the order: in r²SCAN+U+rVV10 and on the same k-points, another state, with a net moment of 3.0 μB per formula unit, has a gap that is 0.05 eV narrower.", "The ground state's band edges weren't searched for again with spin–orbit coupling, so its gap with that may be too wide."]}, "run_times": {"this_property": ["HSE06 single point with band energies (30 atoms, 8 k-points, bands at 3 k-points, spin-polarised): 69 s on 32 vCPUs (Intel Xeon)."]}}